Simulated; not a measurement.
{"film": "amorphous Sn–Zn oxide (Sn:Zn = 1:1)", "defect": "one H in an oxygen vacancy", "series": "Single H atoms in oxygen vacancies in amorphous Sn–Zn oxide (Sn:Zn = 1:1), from site to site", "method": "Plane-wave PAW DFT in our DFT code, at the one k-point (¼, ¼, ¼) and at the film's own fixed lattice. r²SCAN found the structures, with the middle of a smooth cutoff at 330 eV in the searches and then at 540 eV. HSE06, DD-PBE0 and HISS are single points at those structures, at 510 eV. DD-PBE0 has 1/ε∞ = 0.263 of exact exchange, by the film's calculated ε∞, and HISS is a double range-separated hybrid. An even number of electrons was relaxed without spin, and then tested for a lower magnetic state in r²SCAN, but in the hybrids only at saddles with a narrow gap. \"HSE06, relaxed\" is no single point, but has each structure converged again in HSE06. At each charge DFT relaxed starting structures about the site, and for a full shell that stayed there a learned potential proposed more. The lowest form at the site was taken, which needn't be the lowest in the cell. Where hops were searched, it then settled, step by step, into any lower minimum that it reaches with its electrons kept, either over less than 0.2 eV or, if that minimum is no hop away, by a way no higher than its lowest hop. Values are for the settled form unless they say otherwise. Only forms with the H on metal were searched, and a hydroxyl beside trapped electrons may lie lower, as one did by 1.1 eV in r²SCAN in a cell of amorphous SnO₂. Further electrons count as the defect's if a metal within 4.2 Å of the H has a good share of them, so their trap may be a new bond beside it. Some starts at −1 moved metals, an O or the H by 1 to 3 Å to make room for one, and how fast such a form arises is unknown. The learned potential followed up only the first round of those starts, and only where that gave a new or lower form. A formation energy has the Fermi level at the conduction edge, counts O from ½O₂ and H from ½H₂ at rest, and has Kumagai and Oba's correction for a charge's images. A level (q/q′) is the Fermi level at which those charges tie. Levels are counted from the same method's conduction edge in the perfect cell, with its atoms at rest, so a negative one is in the gap and a positive one in the band. That edge is at Γ, from a 2×2×2 mesh. Electrons that spread over more than a quarter of the atoms are the band's, and give no value. Atoms' shares and charges, lengths and harmonic wavenumbers are r²SCAN's. A free energy adds the ideal gas and three modes for each atom that comes or goes, and no other change in the film's vibrations or edges. To see whether the glass itself had relaxed, each full shell's form was undone, with any missing O put back in the best of up to 25 holes. A form one hop away wasn't, and may include such a gain. It's the end of one of the lowest few hops, and others may end lower. A metal counts as bonded to O and to H within 2.6 and 2.35 Å for Sn and 2.5 and 2.25 Å for Zn. A bond to O is broken or made if it passes that by 0.15 Å on both sides. Coordinates are in Å from the O, the vacant site, the H or the middle of two H.", "film's_making": "The film is modelled by 6 cubic and periodic cells of 155 atoms, with no surface and no hydrogen of their own. They're fully oxidised (Sn at +4, Zn at +2), so no cation dopes them, and they have no carriers. A learned potential cooled each from a melt, at 30 K/ps from 1,900 to 700 K, at no pressure. Its cations began mixed at random, and cells so small can't show whether they would separate. r²SCAN relaxed the cells to zero pressure, though a cube keeps a shear stress, mostly of 1 to 2 GPa, and aged them: it put a vacancy (neutral, and +2) or a proton at each O, or a hydride beside each metal atom, relaxed, undid that and relaxed again, and kept forms that were over 0.04 eV lower with no O–O or metal–metal bond. A wider search can still find lower ones. A sputtered or ALD film isn't made so, and its structure may differ.", "known_errors": "A random sample of defects was repeated, across some tens of amorphous oxides of In or Sn with various other cations. At the same structures, 34 r²SCAN levels differed in VASP by 0.03 eV, and 70 formation energies by 0.05 (root mean squares; 2 and 4% of the gap). From each method's conduction edge, 136 levels lay on average 0.53 eV higher in r²SCAN than in the RPA with G₀W₀'s edge, and 0.38 higher in HSE06 (20 and 14% of G₀W₀'s gap). DD-PBE0's and HISS's differed from the RPA's by 2 and 4% of it (root mean squares), though their gaps are 19 and 23% wider. None of those was a one-electron level, or that of a hydroxyl's own search. The following tests are of the same methods in amorphous In–Ga–Zn oxides, and not in this film. At 34 sites r²SCAN's search was repeated with twice the effort and another seed. Of their 60 forms, 49 kept their energy within 0.05 eV. Seven came out lower, by up to 0.4 eV (about 30% of r²SCAN's gap), and four higher, by up to 0.75. Forms in five compositions were relaxed again in cells eight times as large, in r²SCAN at the lower cutoff and with no new search. Some bare vacancies then gave their electrons to the band, and fell by 0.4 to 1.5 eV (30% of r²SCAN's gap or more), so the small cell can hold forms that a film wouldn't. They were all three neutral ones whose filled level lay within 0.3 eV of the conduction edge, three of 13 from there to 0.7, and seven of nine at +1 within 0.6, but none of 13 deeper forms. With electrons kept at the defect, 39 levels moved by 0.05 eV (root mean square; 4% of that gap), and 81 formation energies by 0.06, but 20 others, in which more than five atoms move over 0.5 Å, by 0.18 (15%). Those tests were made before starts that rearrange the film were added at −1. With about twice the starts, that form's energy then stayed within 0.05 eV at 11 of 16 sites, fell at two, by up to 0.7 eV (about half of r²SCAN's gap), and rose at three, by up to 0.5. In cells eight times as large, 20 forms with two electrons trapped beside one H were relaxed again too. Five of the nine whose filled level lay over r²SCAN's conduction edge or within 0.3 eV of it gave them to the band, but none of 11 deeper ones. With their electrons kept, their levels moved by 0.05 eV (root mean square; 3% of r²SCAN's gap).", "lab_check": "Nothing that this method gives for defects in this film has been checked against measurements. Against six measured amorphous oxides with Sn or Mg, HSE06's gaps were on average 31% too narrow, and HISS's and DD-PBE0's 12 and 15% off (root mean squares). What follows is of the same method in oxides of In, Ga and Zn alone. We found no measured thermodynamic level or formation energy of this defect in an amorphous film, so those and their trends with composition are unchecked. In crystalline ZnO, r²SCAN makes H on an O site a shallow donor, as is observed. Five of hydrogen's harmonic wavenumbers in crystalline ZnO and In₂O₃ were 5.3% from measured ones in r²SCAN (root mean square, with the stretches' anharmonicity taken out), which just misses our bar of 5%. This defect's two were 8% low and 5% high. HSE06's gap of amorphous InGaZnO₄ is 21% under measured ones, and DD-PBE0's and HISS's are 8 to 9% over.", "cell": {"atoms": "Sn31 Zn31 O93", "side_Å": 12.39, "film's_density_g/cm³": 6.2}, "site": "cell 2, site 137 (Sn2Zn), an O that was chosen at random, apart from its cell's others", "that_O_in_the_perfect_film": {"its_metals_(and_how_many_O_each_has)": "Zn at 2.01 Å (4 O), Sn at 2.06 Å (6 O), Sn at 2.09 Å (6 O)", "Bader_charge_e": -1.32, "electron's_potential_energy_over_the_mean_at_O_eV": -0.03, "atoms_within_3.5_Å_xyz": "O 0.00 0.00 0.00; Zn 0.36 -1.71 1.00; Sn 1.89 0.70 -0.43; Sn -1.93 -0.09 -0.80; Zn 0.49 -1.63 -2.24; O 2.15 -0.87 -1.69; O -2.62 1.10 0.65; O -1.21 -0.73 -2.56; O 1.73 2.03 1.23; O 1.18 1.69 -2.09; O 0.29 -2.91 -0.52; O -1.03 -1.53 2.33; O -2.19 -2.09 -0.19; Zn -1.90 0.20 2.36; Zn -0.01 2.84 1.29; O 3.04 -0.35 0.91; O -0.76 1.69 2.62; Zn -0.56 1.47 -2.92; O -2.38 1.57 -1.94"}, "cell's_gap_eV": {"r²SCAN": 1.05, "HSE06": 2.16, "DD-PBE0": 2.98, "HISS": 3.07, "HSE06, relaxed": 2.27}, "calculated_static_permittivity_in_the_correction": 13.5, "charges": [{"charge": "+1", "starting_structures": "23", "hydrogen_is": "H on metal", "hydrogen": [{"nearest_O_Å": 2.713, "its_metals": "Sn at 1.76 Å (5 O)", "Bader_charge_e": -0.4}], "from_the_chosen_site_Å": 0.47, "film's_change": {"furthest_move": "Zn by 1.58 Å", "move_over_0.5_Å": "3 Zn, 3 O and 1 Sn", "bonds_broken": "2 Sn–O and 3 Zn–O", "bonds_made": "1 Sn–O and 5 Zn–O"}, "atoms_within_3.5_Å_xyz": "H 0.00 0.00 0.00; Sn 1.64 0.35 -0.56; O -0.77 1.17 2.32; O 0.79 1.07 -2.37; Sn -2.52 -0.47 -1.09; Zn -0.24 2.56 1.15; O 1.66 2.09 0.88; O 1.84 -1.27 -1.72; O -2.73 0.61 0.52; Zn -1.99 -0.33 2.17; O 2.86 -0.52 0.86; O -1.02 -2.03 2.03; Zn 0.22 -2.08 -2.25; O -1.45 -1.06 -2.64; Zn 0.45 -3.09 1.08; Zn -0.96 1.00 -3.13; O -2.48 -2.43 -0.38", "H's_wavenumbers_cm⁻¹": [1664, 667, 599], "formation_energy_eV": {"r²SCAN": 3.2, "HSE06": 3.03, "DD-PBE0": 3.4, "HISS": 3.62, "HSE06, relaxed": 3.08}, "of_which_the_images'_correction_in_r²SCAN_eV": 0.12, "a_lower_form_one_hop_away": {"hop": "from H on metal to a hydroxyl", "barrier_in_r²SCAN_eV": 1.22, "formation_energy_eV": {"r²SCAN": 3.03, "HSE06": 2.89, "DD-PBE0": 3.28, "HISS": 3.71, "HSE06, relaxed": 2.95}}, "to_add_for_a_free_energy_eV": {"note": "Those two gases can't be in equilibrium together. In H₂, water sets a far lower potential for O, which wasn't calculated."}}, {"charge": "0", "starting_structures": "11, of which 5 gave electrons to the conduction band", "hydrogen_is": "H on metal", "hydrogen": [{"nearest_O_Å": 2.458, "its_metals": "Zn at 1.63 Å (3 O), Sn at 1.83 Å (5 O)", "Bader_charge_e": -0.46}], "trapped_electrons": {"of_the_highest_filled_level": "Sn with 5 O has 31% (and gains 0.61 e), Zn with 4 O has 4% (and gains 0.05 e)", "closest_of_those_metals": "Sn–Zn at 3.31 Å, against 3.17 in the perfect film"}, "from_the_chosen_site_Å": 1.08, "film's_change": {"furthest_move": "O by 3.06 Å", "move_over_0.5_Å": "3 O and 1 Zn", "bonds_broken": "2 Sn–O and 3 Zn–O", "bonds_made": "1 Sn–O and 3 Zn–O"}, "trapped_electrons'_Kohn–Sham_level_eV": {"r²SCAN": -0.65, "HSE06": -1.31, "DD-PBE0": -2.09, "HISS": -1.99, "HSE06, relaxed": -1.32}, "formation_energy_eV": {"r²SCAN": 4.1, "HSE06": 4.01, "DD-PBE0": 4.05, "HISS": 4.37, "HSE06, relaxed": 4.01}}, {"charge": "−1", "starting_structures": "131, of which 61 gave electrons to the conduction band, 11 trapped their charge elsewhere in the film and 1 went to another place or bonding", "hydrogen_is": "H on metal", "hydrogen": [{"nearest_O_Å": 2.522, "its_metals": "Zn at 1.64 Å (3 O), Sn at 1.83 Å (5 O)", "Bader_charge_e": -0.47}], "trapped_electrons": {"of_the_highest_filled_level": "Sn with 3 O has 24% (and gains 0.97 e), Zn with 3 O has 11% (and gains 0.17 e)", "closest_of_those_metals": "Sn–Zn at 2.69 Å, against 3.17 in the perfect film"}, "from_the_chosen_site_Å": 1.07, "film's_change": {"furthest_move": "O by 3.15 Å", "move_over_0.5_Å": "3 O and 1 Zn", "bonds_broken": "2 Sn–O and 3 Zn–O", "bonds_made": "1 Sn–O and 2 Zn–O"}, "atoms_within_3.5_Å_xyz": "H 0.00 0.00 0.00; Zn -0.22 -1.60 0.27; Sn 1.16 0.95 -1.04; O -0.59 1.70 -1.77; O 2.57 0.07 0.18; O -1.65 -1.26 1.53; O 1.10 2.42 0.47; O 1.39 -0.56 -2.38; Sn -2.43 0.66 -1.38; O 0.96 -2.04 1.81; Zn -2.55 0.44 1.30; O -0.35 -2.63 -1.32; O -1.49 1.98 1.75; O 0.67 0.25 3.03; Sn 2.35 -0.41 2.17; Zn -0.68 3.15 0.39; Zn -0.27 -1.30 -2.98", "H's_wavenumbers_cm⁻¹": [1853, 1013, 661], "trapped_electrons'_Kohn–Sham_level_eV": {"r²SCAN": -0.55, "HSE06": -1.23, "DD-PBE0": -2.0, "HISS": -1.84, "HSE06, relaxed": -1.29}, "formation_energy_eV": {"r²SCAN": 3.86, "HSE06": 3.47, "DD-PBE0": 3.14, "HISS": 3.38, "HSE06, relaxed": 3.41}, "of_which_the_images'_correction_in_r²SCAN_eV": 0.11, "to_add_for_a_free_energy_eV": {"for its H, against 0.05 bar of H₂": {"100 °C": 0.33}, "note": "Those two gases can't be in equilibrium together. In H₂, water sets a far lower potential for O, which wasn't calculated."}}], "level_(+1/−1)_from_the_conduction_edge_eV": {"r²SCAN": 0.33, "HSE06": 0.22, "DD-PBE0": -0.13, "HISS": -0.12, "HSE06, relaxed": 0.16}, "that_level_with_the_lower_forms_one_hop_away_eV": {"r²SCAN": 0.41, "HSE06": 0.29, "DD-PBE0": -0.07, "HISS": -0.17, "HSE06, relaxed": 0.23}, "stable_charge_at_the_conduction_edge,_before_any_hop": {"r²SCAN": "+1", "HSE06": "+1", "DD-PBE0": "−1", "HISS": "−1", "HSE06, relaxed": "+1"}, "those_methods_agree_on_it": false, "formation_energy_of_this_site's_vacancy_with_no_H,_before_any_settling_elsewhere,_by_charge_eV": {"+2": {"r²SCAN": 3.45, "HSE06": 3.5, "DD-PBE0": 4.24, "HISS": 4.56, "HSE06, relaxed": 3.6}, "0": {"r²SCAN": 3.82, "HSE06": 3.48, "DD-PBE0": 3.53, "HISS": 3.92, "HSE06, relaxed": 3.48}}, "energy_of_filling_it_from_H₂,_for_each_H,_with_electrons_at_the_conduction_edge_eV": {"from charge 0 to +1": {"r²SCAN": -0.62, "HSE06": -0.46, "DD-PBE0": -0.13, "HISS": -0.3, "HSE06, relaxed": -0.4}, "from charge +2 to +1": {"r²SCAN": -0.25, "HSE06": -0.47, "DD-PBE0": -0.84, "HISS": -0.94, "HSE06, relaxed": -0.51}}, "notes": ["At charge −1, the film doesn't go back once the defect is undone, but in r²SCAN stays 0.20 eV over where it began."], "note_on_the_runs": "A run of rough relaxations has up to four, with the time of all and the steps of the longest.", "run_times": ["rough r²SCAN relaxations of a search, in our DFT code, 78 runs (155 atoms): 44 to 1,928 s each on 4 vCPUs (AMD EPYC, AMD EPYC 9755, Intel Xeon).", "relaxations with a learned potential, and not DFT, 2 runs (155 atoms): 4 to 7 s each on one shared H100.", "r²SCAN relaxation and single point, in our DFT code, 8 runs (155 atoms): 179 to 566 s each on 8 vCPUs (AMD EPYC, AMD EPYC 9755, Intel Xeon).", "single points in HSE06, DD-PBE0, HISS, with the search for lower states, in our DFT code, 2 runs (155 atoms): 2,092 to 10,214 s each on 16 vCPUs (Intel Xeon).", "HSE06 relaxation and single point, in our DFT code, 2 runs (155 atoms): 418 to 2,744 s each on 16 vCPUs (AMD EPYC).", "single points in HSE06, DD-PBE0, HISS, with the search for lower states, in our DFT code, 4 runs (155 atoms): 36 to 138 s each on one H100.", "HSE06 relaxation and single point, in our DFT code, 4 runs (155 atoms): 21 to 79 s each on one H100.", "r²SCAN force constants by finite differences, in our DFT code, 3 runs (155 atoms): 120 to 235 s each on 8 vCPUs (AMD EPYC, Intel Xeon).", "the molecule O₂ in each method, in our DFT code (2 atoms): 215 s on 8 vCPUs (AMD EPYC).", "the molecule H₂ in each method, in our DFT code (2 atoms): 148 s on 8 vCPUs (AMD EPYC).", "single points in r²SCAN, HSE06, DD-PBE0, HISS, with the search for lower states, in our DFT code (155 atoms): 100 s on one H100.", "single points in HSE06, with the search for lower states, in our DFT code (155 atoms): 36 s on one H100."]}